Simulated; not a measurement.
{"step": "CH2CCHC(CH2)O* → CH2CCHCCH2* + O*", "face": "Mo(111)", "about": "Part of a network of reactions for the thermal atomic layer deposition of Mo on itself. The slab was cut from the crystal at rev-vdW-DF2's lattice (a = 3.149 Å), and is 9.7 Å thick, with its lowest 50% of atoms held. In rev-vdW-DF2 its surface energy is 8% above that of the lowest face that was tried, (110). In rev-vdW-DF2's tests of this slab with Cl, CO and an adatom, a finer k-mesh than the energies' moved an energy of adsorption by up to 0.03 eV (1.5%), a wider cell (where the site was the same) by 0.010 eV (0.6%), and more held layers by 0.06 eV (3.7%), where the percentages are of those energies' mean size.", "method": "Plane-wave PAW DFT in our DFT code. rev-vdW-DF2 made the structures and vibrations, from starts that learned potentials proposed, and r²SCAN+rVV10, optB88-vdW and RPBE are single points on those structures. optB88-vdW is close kin to rev-vdW-DF2, so their agreement shows little, and RPBE has no dispersion, so it binds large fragments too weakly. A star marks what is adsorbed. Each fragment is alone in its cell on a clean face, where a film that grows is crowded and rough. Energies are electronic, with no zero-point energy unless they say so. The slab is Mo84, with its lowest 42 atoms held, in a cell of 1.20 nm² by 25 Å, with a dipole correction. Its k-mesh is 2×2 shifted for structures and 3×3 shifted for energies, which are extrapolated from a Gaussian smearing of 0.2 eV. Each energy had a search for lower electronic states. rev-vdW-DF2's also tested for a magnet, and the other methods have spin only where it found one. Wavenumbers are with the slab held still, so by the reduced mass the stretch of a bond to one of its atoms is too low, by up to about half where that atom is much the lighter. Reactants and products are each at their lowest found, and apart, from runs that aren't among those timed here. Atoms count as bonded within 1.22 times the sum of their covalent radii plus 0.1 Å, and hollows of different stacking aren't told apart.", "search": "The learned potential PET-MAD began 18 scans and 40 guesses with the bonds half made, and refined the lowest, which it also tried at 24 other places. Another learned potential climbed from 32 copies of the lowest tops. DFT tried 3 of the lowest paths, and a lower one may exist. Moves between sites and conformers are taken to be faster than the step. One calculator jumped between all these structures, which is the likely cause of any warning on its trajectory's energy.", "known_errors": ["Against 15 barriers of small molecules on Ru, Rh, Ir and NiAl, derived from measurements (three are those of functionals that match molecular beams, one of them RPBE), the mean absolute error was 0.41 eV (46% of the mean size) in rev-vdW-DF2, 0.50 (55%) in r²SCAN+rVV10, 0.35 (39%) in optB88-vdW and 0.16 (18%) in RPBE. On average rev-vdW-DF2 put the 7 from the gas 0.56 eV (77%) too low, the 5 splittings on the surface 0.29 eV (31%) too low and the 3 recombinations 0.28 eV (22%) too high. In rev-vdW-DF2, 29 differences between them of over 0.2 eV (0.87 on average) were 58% off, and 86% had the right sign. So rev-vdW-DF2 missed our pass mark (0.2 eV and 25%, with differences under 50% off and 85% right in sign). RPBE met it. Trends between faces are barely tested. No measured case had a halogen, a precursor or a large ligand, or was on Mo or a silicide.", "A random 162 steps were searched again on PET-MAD alone, about three times as hard and from another seed. In rev-vdW-DF2 its top was over 0.1 eV lower (about 14% of a typical barrier) in 24, and that much higher in 11. Only 10 of the lower ones were converged saddles that lead to the products, and those were at most 0.5 eV lower.", "As a test of the program alone, VASP made r²SCAN+rVV10 single points on the same structures for 1099 steps of smaller fragments without spin. Its barriers differed from our DFT code's by a mean 0.004 eV (0.6% of their mean size), and by at most 0.03."], "outcome": "The top is a saddle that was converged on DFT's forces, with a negative curvature along its mode. DFT relaxations from its two sides gave the structures before and after it. Those could stop at 0.05 eV/Å, so either may be a shelf and no true minimum.", "top_above_the_reactants_eV": {"rev-vdW-DF2": 0.88, "r²SCAN+rVV10": 1.01, "optB88-vdW": 0.92, "RPBE": 0.77, "range": "0.24 eV, 27% of their mean size (0.13 eV without RPBE)"}, "reaction_energy_eV": {"rev-vdW-DF2": -0.55, "r²SCAN+rVV10": -0.54, "optB88-vdW": -0.5, "RPBE": -0.46, "range": "0.09 eV, 18% of their mean size (0.05 eV without RPBE)", "signs": "agree"}, "rates": {"about": "By transition-state theory, at kT/h over the highest in free energy of the top and the two sides, with no tunnelling, diffusion or count of equivalent paths. Where two fragments meet, a constant is per site, and is to be multiplied by both coverages. The adsorbate's atoms vibrate harmonically on a rigid slab, with imaginary modes and those under 50 cm⁻¹ raised to that, which understates the entropy of what is loosely bound.", "°C": [200, 300, 400], "forward": {"rev-vdW-DF2_zero_point_change_to_the_top_eV": -0.07, "rev-vdW-DF2_prefactor_over_the_top_at_300_°C_per_s": "1.1e+13", "log10_rate_constant_per_s": {"rev-vdW-DF2": [4.3, 5.9, 7.0], "r²SCAN+rVV10": [3.0, 4.8, 6.1], "optB88-vdW": [3.9, 5.6, 6.7], "RPBE": [5.5, 6.9, 7.9], "range": [2.5, 2.1, 1.8], "range_without_RPBE": [1.3, 1.1, 0.9]}}, "backward": {"rev-vdW-DF2_zero_point_change_to_the_top_eV": 0.0, "rev-vdW-DF2_prefactor_over_the_top_at_300_°C_per_s": "5.0e+12", "log10_rate_constant_per_s": {"rev-vdW-DF2": [-2.5, 0.2, 2.0], "r²SCAN+rVV10": [-3.7, -0.9, 1.1], "optB88-vdW": [-2.3, 0.3, 2.1], "RPBE": [-0.4, 1.9, 3.5], "range": [3.3, 2.8, 2.4], "range_without_RPBE": [1.4, 1.2, 1.0]}}}, "in_rev-vdW-DF2": {"apart": {"CH2CCHC(CH2)O*": "C to 2 Mo (×2); C to 1 Mo (×2); O to 2 Mo", "CH2CCHCCH2*": "C to 1 Mo (×2); C to 3 Mo (×2); C to 2 Mo", "O*": "O to 4 Mo"}, "along_the_path": {"before": {"eV_against_the_top_on_the_structures_mesh": -0.65, "parting_C7–O11_Å": 1.32, "bonded": "C to 2 Mo (×3); C to 1 Mo (×2); O to 1 Mo"}, "top": {"eV_against_the_top_on_the_structures_mesh": 0.0, "parting_C7–O11_Å": 1.84, "bonded": "C to 1 Mo (×2); C to 3 Mo (×2); C to 2 Mo; O to 1 Mo"}, "after": {"eV_against_the_top_on_the_structures_mesh": -0.81, "parting_C7–O11_Å": 3.17, "bonded": "C to 2 Mo (×4); C to 1 Mo; O to 1 Mo"}}, "at_the_top": {"bonds_to_the_slab_Å": {"C1–Mo(s)": [2.33], "C4–Mo(s)": [2.25, 2.3, 2.58], "C5–Mo(s)": [2.24], "C7–Mo(s)": [2.19, 2.44, 2.64], "C8–Mo(s)": [2.3, 2.54], "O11–Mo(s)": [1.8]}, "own_bonds_Å": {"C1–C4": 1.48, "C4–C5": 1.47, "C5–C7": 1.46, "C7–C8": 1.49}, "bader_charge_e": -2.19, "bader_charges_e": {"C1": -0.33, "C4": -0.45, "C5": -0.18, "C7": -0.19, "C8": -0.33, "O11": -0.81}, "work_function_eV": {"clean": 4.27, "with_it": 4.35}, "d_band_centre_of_the_bonded_atoms_when_clean_eV": -0.13, "largest_move_of_a_slab_atom_Å": 0.26, "wavenumbers_cm-1": "469i 127 140 173 218 285 311 364 387 417 464 510 533 616 619 723 740 839 866 932 957 1020 1055 1141 1182 1277 1363 1399 2890 2912 2940 2950 2983", "structure_Å": "C1 0.00 0.00 1.62; H2 1.02 -0.27 1.94; H3 -0.42 0.81 2.25; C4 -0.90 -1.11 1.25; C5 -2.28 -1.06 1.76; H6 -2.39 -0.55 2.73; C7 -3.44 -1.83 1.34; C8 -4.84 -1.42 1.62; H9 -4.92 -0.43 2.10; H10 -5.42 -2.19 2.14; O11 -3.38 -3.56 1.98; Mo(s) -0.18 -0.11 -0.70; Mo(s) -2.67 0.34 0.07; Mo(s) 0.43 -2.51 0.10; Mo(s) -4.39 -1.66 -0.63; Mo(s) -3.45 -4.01 0.24; Mo(s) -6.84 -1.12 0.08"}}, "run_times": ["a search for a fragment's poses with the learned potential PET-MAD (95 atoms): 1,116 s on 16 vCPUs (Intel Xeon).", "a search for a step's saddles with the learned potential PET-MAD (95 atoms): 397 s on 16 vCPUs (Intel Xeon).", "rev-vdW-DF2 search for a saddle and its ends in our DFT code, with the learned potential PET-MAD choosing the steps (95 atoms): 2,000 s on 16 vCPUs (Intel Xeon).", "rev-vdW-DF2 relaxation of a slab in our DFT code (84 atoms): 71 s on 16 vCPUs (Intel Xeon).", "rev-vdW-DF2 single point on a slab in our DFT code, with a search for lower electronic states, 3 runs (84 to 95 atoms): 55 to 929 s each on 16 vCPUs (AMD EPYC, Intel Xeon).", "r²SCAN+rVV10 single point on a slab in our DFT code, with a search for lower electronic states, 2 runs (84 to 95 atoms): 179 to 183 s each on 16 vCPUs (AMD EPYC).", "optB88-vdW single point on a slab in our DFT code, with a search for lower electronic states, 2 runs (84 to 95 atoms): 81 to 179 s each on 16 vCPUs (Intel Xeon).", "RPBE single point on a slab in our DFT code, with a search for lower electronic states, 2 runs (84 to 95 atoms): 168 to 264 s each on 16 vCPUs (Intel Xeon).", "searches for saddles and their ends with a learned potential, and not DFT (95 atoms): 35 s on one shared H100.", "rev-vdW-DF2 force constants of an adsorbate by finite differences in our DFT code, 2 runs (95 atoms): 1,151 to 1,173 s each on 16 vCPUs (Intel Xeon)."]}